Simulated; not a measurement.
{"formula": "KLiV2O6", "space_group": "C2/c", "property": "Bader charges", "method": {"name": "r²SCAN, with Bader's analysis of the density", "program": "our DFT code", "known_error": "In our tests on over 100 crystals, our DFT code's and VASP's mean charges of an element differed by 0.01 e in the median, and by about 0.3 e at most, in perchlorates, where our DFT code's match a calculation with all the electrons."}, "notes": ["Sites are numbered by element in the order of the structure's list, and are given only where an element's atoms differ by 0.05 e or more.", "A Bader charge is not an oxidation state: in a salt it's usually smaller, and in an alloy it also counts how the atoms share the space.", "Our own script averages the atoms' charges, and gives any maximum of the density on a bond between two like atoms of a non-metal or metalloid to those atoms.", "The remaining notes are on the crystal's structure and ground state.", "In a chromate or an alkali metal's vanadate, the gap in r²SCAN can be too wide, as four were by 15 to 23% in our tests."], "values": {"mean_charges_e": {"K": 0.88, "Li": 0.91, "V": 2.27, "O": -1.05}, "charges_of_unlike_sites_e": {"O1": -1.01, "O2": -1.05, "O3": -1.11}, "mean_basin_volumes_Å3": {"K": 19.6, "Li": 3.2, "V": 7.7, "O": 18.4}}, "structure": {"cell": {"a": 10.039, "b": 11.16, "c": 5.823, "beta": 110.45}, "sites": [["K", "4e", 0, 0.1096, 0.25], ["Li", "4e", 0, 0.7795, 0.25], ["V", "8f", 0.183, 0.4199, 0.1745], ["O", "8f", 0.0993, 0.2947, 0.0654], ["O", "8f", 0.1432, 0.1035, 0.7295], ["O", "8f", 0.1438, 0.4702, 0.4382]], "relaxed_in": "r²SCAN", "starting_structure": "a calculated one from the Alexandria database"}, "ground_state": {"method": "r²SCAN", "program": "our DFT code", "energy_above_hull_meV_per_atom": 19, "magnetic_order": "none"}, "notes_on_the_results": {"notes": ["The basins leave out 2% of the cell, where the density is under 0.001 electrons per bohr³."]}, "run_times": {"this_property": ["Our DFT code, r²SCAN single point with Bader charges (20 atoms, 120 k-points): 7 s on 16 vCPUs (AMD EPYC)."]}}